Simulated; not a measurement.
{"material": "P4/mmm CoPt(101) on Pnma PdSi(011)", "family": "joints between two conductors", "design": {"substrate": "PdSi", "film": "CoPt", "fit": 1}, "method": "One abrupt interface between two stoichiometric slabs in vacuum, at 0 K, with the film strained to the substrate. Indices are on the axes of each space group's standard setting. Each crystal was relaxed beforehand in r²SCAN+rVV10 in VASP. The learned potential PET-MAD ranked its faces and endings, and with D3 chose the arrangement, and but for magnetic metals and some other magnets set the film's thinning and inner displacements and each slab's far face, which DFT holds as they are. r²SCAN+rVV10 in our DFT code (PAW, 480 eV, dipole correction) relaxed up to 6 Å on each side of the interface, and the same atoms of each slab alone, for up to three pairs of endings. The values are those of the pair with the highest work of separation less the cost of its two cuts, which is the potential's less what the bare slabs gain in DFT.", "check_against_measurements": {"summary": "The works were compared with published values for 30 pairs. The 6 pairs of solid elements, whose values rest on estimated surface energies, were 0.27 J/m² off (root mean square), but the 24 of a metal on a carbide, nitride or boride, mostly measured as liquid drops and then raised by 28% (the median by which the solid metals' calculated surface energies exceed their liquids' measured surface tensions), were 1.3 J/m² too high on average, and their differences hardly beat predicting none (1.15 against 1.26 J/m²). The work functions of 41 faces, nearly all of elements, were 0.31 eV off, and 0.11 eV too low on average. Works between other compounds, and the distance, are unchecked. About a fifth of the library was added after this comparison: most of its magnets, ordered alloys and semimetals, every crystal of over 24 atoms, and those with Pr, Nd or a noble gas.", "properties": {"work of separation": {"bar": "missed, with an error in a change of 1.18 J/m², against a bar of 0.45 and 1.44 for predicting no change", "least_change_taken_as_resolved": "1.45 J/m²"}, "contact potential": {"bar": "missed, with an error in a change of 0.41 eV, against a bar of 0.30 and 0.82 for predicting no change", "least_change_taken_as_resolved": "0.45 eV"}}}, "warnings": ["Nothing tests how far the two crystals would react in time, or whether this interface could be grown. Other faces, endings or oxygen contents can give very different values."], "substrate": {"formula": "PdSi", "space_group": "Pnma", "lattice_lengths_A": [5.599, 3.411, 6.148], "face": "(011)", "cells_in_the_ending": 1, "outer_planes_before_relaxing": "Si₂, Pd₂ at 0.8 Å, Pd₂ at 1.1 Å, Si₂ at 1.9 Å", "on_the_relaxed_bare_face": "each element's outermost atom lies at a depth of 0.0 Å for Si and 0.8 Å for Pd", "bare_work_function_eV": 4.83}, "film": {"formula": "CoPt", "space_group": "P4/mmm", "lattice_lengths_A": [2.672, 2.672, 3.711], "face": "(101)", "cells_in_the_ending": 1, "outer_planes_before_relaxing": "CoPt, CoPt at 2.2 Å", "on_the_relaxed_bare_face": "each element's outermost atom lies at a depth of 0.0 Å for Pt and 0.1 Å for Co", "note": "The lattice lengths are the unstrained crystal's, and the bare levels the strained film's.", "bare_work_function_eV": 4.97}, "fit": "6 cells of CoPt(101) on 2 of PdSi(011), with [010] along [100], in 78.7 Å² and 136 atoms; the film is strained by +4.8% and +2.5% in the plane and −4.0% along its normal", "values": {"work_of_separation_J_per_m2": 3.31, "shortest_distance_across_A": 2.24, "contact_potential_eV": 0.14}, "standard_errors": {}, "definitions": {"work_of_separation_J_per_m2": "The energy to part the interface into two relaxed slabs, with the film still strained.", "shortest_distance_across_A": "The shortest distance between an atom of the substrate and one of the film.", "contact_potential_eV": "The film's work function less the substrate's, on the bare faces that join."}, "search": ["the learned potential PET-MAD, with D3's dispersion, relaxed 32 placings, and has a work of separation of 3.82 J/m² for this one", "PdSi ends, before relaxing and in one cell of its face, in Si₂, Pd₂ at 0.8 Å, Pd₂ at 1.1 Å, Si₂ at 1.9 Å", "CoPt ends, before relaxing and in one cell of its face, in CoPt, CoPt at 2.2 Å", "CoPt's (101) is (111) on the fcc-like axes that are often used for it", "the potential has no spin, and was given Ni in place of Co", "in the search, ferromagnetic CoPt kept its bulk's structure throughout"], "other_endings": [], "bonding": "shortest distance across 2.24 Å (Co–Si, the film's atom first); contacts within 1.17 times their covalent radii and 0.7 Å of both atoms' shortest: Co–Si 5.1 per nm² at 2.24–2.46 Å, Pt–Si 8.9 per nm² at 2.24–2.56 Å, Pt–Pd 7.6 per nm² at 2.75–3.09 Å, Co–Pd 5.1 per nm² at 2.81–2.99 Å", "structure": {"cell_A": [[5.599, 0.0, 0.0], [0.0, 14.062, 0.0], [0.0, 0.0, 35.84]], "symbols": "Si Si Pd Pd Pd Pd Si Si Si Si Pd Pd Pd Pd Si Si Si Si Pd Pd Pd Pd Si Si Si Si Pd Pd Pd Pd Si Si Si Si Pd Pd Pd Pd Si Si Si Si Pd Pd Pd Pd Si Si Si Si Pd Pd Pd Pd Si Si Si Si Pd Pd Pd Pd Si Si Co Pt Co Pt Co Pt Co Pt Co Pt Co Pt Co Pt Co Pt Co Pt Co Pt Co Pt Co Pt Co Pt Co Pt Co Pt Co Pt Co Pt Co Pt Co Pt Co Pt Co Pt Co Pt Co Pt Co Pt Co Pt Co Pt Co Pt Co Pt Co Pt Co Pt Co Pt Co Pt Co Pt Co Pt Co Pt Co Pt", "substrate_atoms": 64, "positions_from_the_learned_potential_A": [[1.86, 0.62, 6.61], [0.95, 4.14, 6.62], [2.8, 2.75, 7.36], [0.0, 6.27, 7.35], [2.73, 5.57, 7.64], [0.07, 2.05, 7.64], [3.8, 0.63, 8.24], [4.6, 4.15, 8.24], [1.81, 2.1, 9.42], [0.99, 5.61, 9.42], [2.83, 4.21, 10.2], [5.57, 0.69, 10.19], [2.79, 7.08, 10.5], [0.01, 3.56, 10.49], [3.77, 2.15, 11.27], [4.63, 5.67, 11.27], [1.82, 3.71, 12.34], [0.98, 0.16, 12.33], [2.81, 5.79, 13.13], [5.6, 2.29, 13.07], [2.79, 1.65, 13.41], [0.02, 5.15, 13.44], [3.8, 3.74, 14.22], [4.62, 0.24, 14.1], [1.85, 5.21, 15.36], [1.07, 1.78, 15.25], [2.92, 0.35, 15.93], [0.0, 3.84, 15.98], [2.87, 3.09, 16.32], [5.56, 6.66, 16.32], [3.79, 5.22, 17.13], [5.11, 1.74, 17.13], [1.86, 7.65, 6.61], [0.95, 11.17, 6.62], [2.8, 9.78, 7.36], [0.0, 13.3, 7.35], [2.73, 12.6, 7.64], [0.07, 9.08, 7.64], [3.8, 7.66, 8.24], [4.6, 11.18, 8.24], [1.81, 9.13, 9.42], [0.99, 12.64, 9.42], [2.83, 11.24, 10.2], [5.57, 7.73, 10.19], [2.79, 0.05, 10.5], [0.01, 10.59, 10.49], [3.77, 9.18, 11.27], [4.63, 12.7, 11.27], [1.8, 10.7, 12.36], [0.98, 7.21, 12.36], [2.82, 12.82, 13.08], [5.56, 9.31, 13.12], [2.76, 8.66, 13.46], [0.02, 12.17, 13.48], [3.77, 10.77, 14.27], [4.58, 7.25, 14.22], [1.85, 12.29, 15.31], [0.93, 8.82, 15.37], [2.73, 7.35, 16.1], [5.47, 10.92, 16.16], [2.65, 10.3, 16.4], [0.09, 13.7, 16.1], [3.79, 12.56, 17.12], [4.43, 8.79, 16.84], [3.9, 3.32, 29.23], [5.3, 5.66, 29.23], [3.9, 4.92, 27.15], [5.3, 2.57, 27.15], [3.9, 6.52, 25.07], [5.3, 4.17, 25.07], [3.9, 3.43, 22.99], [5.3, 5.77, 22.99], [3.9, 5.03, 20.9], [5.3, 2.68, 20.9], [3.9, 1.94, 18.82], [5.3, 4.28, 18.82], [3.9, 8.0, 29.23], [5.3, 10.35, 29.23], [3.9, 9.6, 27.15], [5.3, 7.26, 27.15], [3.9, 11.2, 25.07], [5.3, 8.86, 25.07], [3.9, 8.12, 22.99], [5.3, 10.46, 22.99], [3.9, 9.72, 20.9], [5.3, 7.37, 20.9], [3.9, 6.63, 18.82], [5.3, 8.97, 18.82], [3.9, 12.69, 29.23], [5.3, 0.97, 29.23], [3.9, 0.23, 27.15], [5.3, 11.95, 27.15], [3.9, 1.83, 25.07], [5.3, 13.55, 25.07], [3.9, 12.8, 22.99], [5.3, 1.08, 22.99], [3.9, 0.34, 20.9], [5.3, 12.06, 20.9], [3.9, 11.32, 18.82], [5.3, 13.66, 18.82], [1.1, 3.32, 29.23], [2.5, 5.66, 29.23], [1.1, 4.92, 27.15], [2.5, 2.57, 27.15], [1.1, 6.52, 25.07], [2.5, 4.17, 25.07], [1.1, 3.43, 22.99], [2.5, 5.77, 22.99], [1.1, 5.03, 20.9], [2.5, 2.68, 20.9], [1.1, 1.94, 18.82], [2.5, 4.28, 18.82], [1.1, 8.0, 29.23], [2.5, 10.35, 29.23], [1.1, 9.6, 27.15], [2.5, 7.26, 27.15], [1.1, 11.2, 25.07], [2.5, 8.86, 25.07], [1.1, 8.12, 22.99], [2.5, 10.46, 22.99], [1.1, 9.72, 20.9], [2.5, 7.37, 20.9], [1.1, 6.63, 18.82], [2.5, 8.97, 18.82], [1.1, 12.69, 29.23], [2.5, 0.97, 29.23], [1.1, 0.23, 27.15], [2.5, 11.95, 27.15], [1.1, 1.83, 25.07], [2.5, 13.55, 25.07], [1.1, 12.8, 22.99], [2.5, 1.08, 22.99], [1.1, 0.34, 20.9], [2.5, 12.06, 20.9], [1.1, 11.32, 18.82], [2.5, 13.66, 18.82]], "relaxed_positions_A": [[1.86, 0.62, 6.61], [0.95, 4.14, 6.62], [2.8, 2.75, 7.36], [0.0, 6.27, 7.35], [2.73, 5.57, 7.64], [0.07, 2.05, 7.64], [3.8, 0.63, 8.24], [4.6, 4.15, 8.24], [1.81, 2.1, 9.42], [0.99, 5.61, 9.42], [2.83, 4.21, 10.2], [5.57, 0.69, 10.19], [2.79, 7.08, 10.5], [0.01, 3.56, 10.49], [3.77, 2.15, 11.27], [4.63, 5.67, 11.27], [1.79, 3.72, 12.34], [1.01, 0.19, 12.33], [2.82, 5.79, 13.13], [5.58, 2.29, 13.1], [2.77, 1.67, 13.43], [0.03, 5.19, 13.45], [3.82, 3.75, 14.22], [4.58, 0.25, 14.13], [1.82, 5.24, 15.38], [1.02, 1.75, 15.32], [2.89, 0.35, 15.98], [-0.01, 3.83, 15.99], [2.84, 3.09, 16.3], [5.55, 6.65, 16.37], [3.71, 5.21, 17.11], [4.9, 1.73, 17.16], [1.86, 7.65, 6.61], [0.95, 11.17, 6.62], [2.8, 9.78, 7.36], [0.0, 13.3, 7.35], [2.73, 12.6, 7.64], [0.07, 9.08, 7.64], [3.8, 7.66, 8.24], [4.6, 11.18, 8.24], [1.81, 9.13, 9.42], [0.99, 12.64, 9.42], [2.83, 11.24, 10.2], [5.57, 7.73, 10.19], [2.79, 0.05, 10.5], [0.01, 10.59, 10.49], [3.77, 9.18, 11.27], [4.63, 12.7, 11.27], [1.78, 10.71, 12.36], [1.0, 7.22, 12.36], [2.83, 12.8, 13.09], [5.56, 9.29, 13.15], [2.75, 8.68, 13.46], [0.03, 12.19, 13.45], [3.81, 10.77, 14.27], [4.55, 7.25, 14.27], [1.84, 12.28, 15.33], [0.93, 8.79, 15.44], [2.76, 7.36, 16.14], [5.49, 10.88, 16.18], [2.7, 10.29, 16.36], [0.08, 13.68, 16.1], [3.78, 12.51, 17.14], [4.46, 8.79, 17.07], [3.93, 3.22, 29.37], [5.33, 5.57, 29.37], [3.93, 4.82, 27.29], [5.33, 2.48, 27.29], [3.93, 6.42, 25.2], [5.33, 4.08, 25.2], [3.92, 3.39, 23.06], [5.3, 5.73, 23.1], [3.9, 5.04, 20.94], [5.23, 2.69, 20.92], [3.56, 1.93, 18.95], [5.28, 4.32, 18.75], [3.93, 7.91, 29.37], [5.33, 10.25, 29.37], [3.93, 9.51, 27.29], [5.33, 7.17, 27.29], [3.93, 11.11, 25.2], [5.33, 8.77, 25.2], [3.91, 8.08, 23.1], [5.36, 10.42, 23.06], [3.91, 9.67, 21.0], [5.34, 7.39, 21.03], [4.06, 6.7, 18.87], [5.55, 9.08, 19.0], [3.93, 12.6, 29.37], [5.33, 0.88, 29.37], [3.93, 0.14, 27.29], [5.33, 11.85, 27.29], [3.93, 1.74, 25.2], [5.33, 13.45, 25.2], [3.98, 12.78, 23.05], [5.32, 1.05, 23.06], [3.83, 0.35, 20.93], [5.38, 12.07, 20.9], [3.94, 11.22, 18.96], [5.17, 13.85, 18.8], [1.13, 3.22, 29.37], [2.53, 5.57, 29.37], [1.13, 4.82, 27.29], [2.53, 2.48, 27.29], [1.13, 6.42, 25.2], [2.53, 4.08, 25.2], [1.05, 3.42, 23.07], [2.5, 5.72, 23.08], [1.03, 5.04, 20.94], [2.42, 2.75, 21.04], [1.11, 1.96, 18.83], [2.42, 4.34, 18.85], [1.13, 7.91, 29.37], [2.53, 10.25, 29.37], [1.13, 9.51, 27.29], [2.53, 7.17, 27.29], [1.13, 11.11, 25.2], [2.53, 8.77, 25.2], [1.16, 8.08, 23.09], [2.58, 10.49, 23.11], [1.3, 9.76, 21.03], [2.53, 7.36, 20.97], [1.17, 6.63, 18.9], [2.66, 8.94, 18.79], [1.13, 12.6, 29.37], [2.53, 0.88, 29.37], [1.13, 0.14, 27.29], [2.53, 11.85, 27.29], [1.13, 1.74, 25.2], [2.53, 13.45, 25.2], [1.13, 12.79, 23.05], [2.52, 1.04, 23.08], [1.09, 0.36, 20.92], [2.57, 12.11, 20.95], [1.21, 11.29, 18.75], [2.35, 13.67, 18.71]], "largest_force_eV_per_A": 0.044}, "run_times": ["structure search with the learned potential PET-MAD and D3 (136 atoms): 263 s on 16 vCPUs (AMD EPYC).", "r²SCAN+rVV10 relaxation of a slab in our DFT code, 4 runs (64 to 136 atoms): 115 to 5,687 s each on 16 vCPUs (AMD EPYC, Intel Xeon).", "r²SCAN+rVV10 single point of a slab in our DFT code (136 atoms): 2,185 s on 60 vCPUs (Intel Xeon).", "r²SCAN+rVV10 single point of a slab in our DFT code, 2 runs (64 to 72 atoms): 30 to 236 s each on 16 vCPUs (AMD EPYC).", "r²SCAN+rVV10 single point of a slab in our DFT code, with no result as it stopped with an error, 2 runs: 1,717 to 1,862 s each on 16 vCPUs (AMD EPYC)."]}